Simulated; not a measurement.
{"formula": "ScHfCo2Al4", "space_group": "Amm2", "property": "optical response and colour of a metal", "method": {"name": "r²SCAN", "program": "dft", "known_error": "In our tests on 21 metals, its reflectance near 633 nm missed the measured one by 4 percentage points in the median, but by 19 to 28 in copper, TiN and AuAl₂, and in an earlier test by 38 in VN."}, "notes": ["The spectrum is that of independent particles, without local fields or spin–orbit coupling. The free electrons' damping isn't calculated, but taken as 0.1 eV. The transitions between bands are smeared by 0.1 eV, and their lifetimes, which would smooth peaks and dips, are left out.", "A reflectance is a flat surface's at normal incidence, and the colour is that of its mirror reflection in daylight. They and ε are means over polarisations. The film is free-standing and has that mean ε, and the sunlight is AM1.5G. The sphere is far smaller than the wavelength, and a value for a range is a mean over photon energy.", "The lowest plasmon is taken as the first energy at which ε₁ rises through zero with an ε₂ under 2, or under 5 if that zero is sharp. The strongest peak of energy loss can lie far higher. Over 8 eV ε₁ often grazes zero, so the plasmon can be many eV wide, and another zero could have counted. Its energy hasn't been tested against measurement.", "The remaining notes are on the crystal's structure and ground state.", "r²SCAN puts the magnetic metals Cr, Fe and Co too low in energy beside many of their compounds, so one that has been made can seem unstable, most of all where that element is among its competing phases."], "values": {"unscreened_plasma_energy_of_free_electrons_eV": 3.7, "least_unscreened_plasma_energy_over_polarisations_eV": 2.95, "polarisation_of_plasmon_and_onset": "along b", "lowest_plasmon_eV": 16.69, "interband_onset_eV": null, "reflectance_percent": {"450 nm": 54, "550 nm": 54, "633 nm": 52, "650 nm": 52}, "permittivity_at_633_nm": {"ε1": 1.8, "ε2": 20}, "interband_ε2": {"0.5 eV": 50, "0.75 eV": 34, "1 eV": 26, "1.25 eV": 27, "1.5 eV": 25, "2 eV": 20, "3 eV": 11, "5 eV": 9.4}, "colour_CIELAB": {"L*": 78, "a*": -1, "b*": 0, "C*": 1}, "sunlight_absorbed_by_an_opaque_piece_percent": 44, "daylight_through_a_10_nm_film_percent": 22, "width_of_hyperbolic_range_eV": 0.0, "absorption_of_a_small_sphere_in_water_um2_per_um3": {"400 to 700 nm": 16, "700 to 1350 nm": 5.4}, "mean_interband_ε2_from_800_to_2500_nm": 31}, "structure": {"cell": {"a": 6.703, "b": 3.953, "c": 9.336}, "sites": [["Sc", "2a", 0, 0, 0], ["Hf", "2b", 0.5, 0, 0.1324], ["Co", "2a", 0, 0, 0.276], ["Co", "2b", 0.5, 0, 0.8557], ["Al", "4c", 0.198, 0, 0.7156], ["Al", "4c", 0.3027, 0, 0.4176]], "relaxed_in": "r²SCAN", "starting_structure": "a calculated one from the Open Quantum Materials Database"}, "ground_state": {"method": "r²SCAN", "program": "dft", "energy_above_hull_meV_per_atom": 33, "magnetic_order": "none"}, "notes_on_the_results": {"notes": ["The free electrons' plasma energy is 3.70 eV (2.9 along a, 4.4 along b and 3.7 along c). The plasmon is given for light polarised along b, where the crystal conducts best. That polarisation's ε₁ first rises through zero at 1.82 eV, but with an ε₂ of 16 that is too damped to count as a plasmon. The lowest zero that is sharp, or has little loss, is the plasmon at 16.69 eV.", "For light polarised along b, the ε₂ of the transitions between bands is already over 1 at 0.3 eV, the lowest energy that is looked at, so no onset is given. A clear window, in which it stays under 1 just above the plasmon, is looked for only where the plasmon lies under 5 eV.", "At 633 nm, by axis, ε is 5.6 + 19i along a, 0.97 + 17i along b and −1.1 + 25i along c. Depending on the polarisation, it reflects 49% along a, 50% along b and 58% along c, a contrast of 10 points by the unrounded values.", "The absorption of a small sphere of it in water has no strong, clear peak between 0.5 and 5 eV, but rises to 50 μm² per μm³ by 5 eV. The sphere's plasmon needs ε₁ near −3.5 and a small ε₂.", "From 2.92 eV to 6.01 eV, ε₁ is negative for one polarisation and positive for another, and that is the widest of several such stretches. But to count as hyperbolic it has to be larger in size than ε₂ in both, and no such range is 0.05 eV wide. Within that stretch it comes nearest at 4.00 eV, where ε is 1.8 + 8.2i along a, 2.5 + 8.9i along b and −2.5 + 9.1i along c."]}, "run_times": {"this_property": ["r²SCAN single point with independent-particle optics (8 atoms, 540 k-points, 270-point k-mesh for the optics, 101 bands, k·p interpolation between the k-points): 93 s on 4 vCPUs (AMD EPYC)."]}}